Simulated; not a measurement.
{"formula": "Cu2Fe3PdO8", "space_group": "R-3m", "property": "band gap", "method": {"name": "HSE06, without phonons or spin–orbit coupling", "program": "dft", "known_error": "In our tests on 44 magnetic insulators of 3d metals, HSE06 missed the measured gap, mostly an edge of absorption, by 0.7 eV on average, and was usually too wide."}, "notes": ["Whether the gap is direct is judged in the zone of the magnetic cell, which is twice as large as the crystal's primitive cell and folds its bands.", "HSE06 can hold up moments and open a false gap in a compound that is really a metal, as many with one d electron or a mixed valence are.", "The remaining notes are on the crystal's structure and ground state.", "r²SCAN binds monovalent Cu in oxides too weakly against divalent Cu and the metal, by about 0.1 eV for each Cu atom in our test against measurement. So it makes Cu₂O unstable against CuO and Cu, though the real one is stable.", "r²SCAN+U can choose the wrong magnetic order, or give one to a crystal that really has none."], "caution": "Some of these results are doubtful; see the notes after them.", "values": {"band_gap_eV": 0.69, "gap_type": "direct", "least_direct_gap_eV": 0.69, "sizes_of_the_largest_moments_within_atomic_spheres_μB": {"Fe": 4.03, "Cu": 0.75, "O": 0.22}}, "structure": {"cell": {"a": 5.968, "c": 14.724}, "sites": [["Cu", "6c", 0, 0, 0.3716], ["Fe", "9d", 0.5, 0, 0.5], ["Pd", "3a", 0, 0, 0], ["O", "6c", 0, 0, 0.2366], ["O", "18h", 0.1543, 0.8457, 0.0865]], "relaxed_in": "r²SCAN+U (U = 2.5 eV on Fe)", "starting_structure": "a calculated one, made by putting other elements into a structure from the Materials Project or the Crystallography Open Database and relaxing it with the learned potential PET-OMat"}, "ground_state": {"method": "r²SCAN+U", "program": "dft", "energy_above_hull_meV_per_atom": 94, "band_gap_eV": 0.0, "magnetic_order": "antiferromagnetic", "kind_of_order_is_decided_in_this_method": false}, "notes_on_the_results": {"notes": ["Those differ slightly, which adds to the error of any difference between the runs, and can by itself fail a check.", "HSE06's run for the gap ends with other moments than the ground state's: the net moment per formula unit goes from 0.00 to 1.00 μB.", "The structure was relaxed as a metal's, since r²SCAN+U leaves it no gap.", "The remaining notes are on the crystal's structure and ground state.", "The magnetic order is undecided, since the lowest states are too close to rank with confidence.", "In its magnetic order, a distortion strains the crystal by up to 2.3% and shifts atoms by up to 0.05 Å, which is averaged out in the structure that is given.", "The crystal comes out as a metal with its U, which suits insulators: a U favours moments, and an order of charges or orbitals that would open a gap can be missed."]}, "run_times": {"this_property": ["HSE06 single point with band energies, 2 runs (28 atoms, 63 k-points, spin-polarised): 40 min (bands at 11 k-points) and 49 min (bands at 5 k-points) on 32 vCPUs (Intel Xeon).", "PBEsol+U single point, 2 runs (28 atoms, 15 k-points, spin-polarised): 23 to 27 s each on 4 vCPUs (Intel Xeon).", "PBEsol+U search for the lowest filling of the orbitals (28 atoms, 15 k-points, spin-polarised, light settings): 4.2 min on 4 vCPUs (Intel Xeon).", "HSE06 single point with band energies (28 atoms, 63 k-points, bands at 11 k-points, spin-polarised): 5.5 min on 32 vCPUs (Intel Xeon).", "Together these used 51 vCPU-hours."]}}